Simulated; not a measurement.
{"formula": "Cr2CoPd9", "space_group": "P4/mmm", "property": "magnetic moments under pressure", "method": {"name": "r²SCAN, from cells of slightly less and more volume with the shape and atoms relaxed, at 0 K", "program": "dft", "known_error": "In our tests of r²SCAN on three strongly magnetic metals, the net moment's fall with pressure was within 12% of the measured one in two of them, but three times too small in YFe₂, and in 29 crystals whose d ln m/d ln V was 1 or more, another meta-GGA found no magnetic order in half, and typically differed by a factor of two in the rest."}, "notes": ["The remaining notes are on the crystal's structure and ground state.", "r²SCAN puts the magnetic metals Cr, Fe and Co too low in energy beside many of their compounds, so one that has been made can seem unstable, most of all where that element is among its competing phases.", "r²SCAN can give a metal moments that are too large, or that the real one lacks, and can choose the wrong order."], "caution": "Some of these results are doubtful; see the notes after them.", "values": {"log_moment_slope_with_log_volume": 0.49, "hydrostatic_bulk_modulus_GPa": 170}, "structure": {"cell": {"a": 3.867, "c": 11.703}, "sites": [["Cr", "2g", 0, 0, 0.3326], ["Co", "1a", 0, 0, 0], ["Pd", "1c", 0.5, 0.5, 0], ["Pd", "2e", 0, 0.5, 0.5], ["Pd", "2h", 0.5, 0.5, 0.3318], ["Pd", "4i", 0, 0.5, 0.1642]], "relaxed_in": "r²SCAN", "starting_structure": "a calculated one from the Alexandria database"}, "ground_state": {"method": "r²SCAN", "program": "dft", "energy_above_hull_meV_per_atom": 16, "magnetic_order": "antiferromagnetic"}, "notes_on_the_results": {"notes": ["With 2% less and more volume (steps of 0.02 in ln V), and the shape and atoms relaxed, in the same magnetic order, the pressure changes by +3.58 and −3.21 GPa, which is a bulk modulus of 170 GPa. Each 1% of volume changes a by 0.32% and c by 0.36%.", "The integral of the spin density's size, which is 0.88 μB per atom, changes by −0.99% when squeezed and by +0.96% when stretched, so d ln m/d ln V is 0.49.", "Its elastic constants didn't settle whether the structure is mechanically stable, and these results are for it with its symmetry kept."]}, "run_times": {"this_property": ["r²SCAN relaxation in a fixed cell, 7 runs (24 atoms, 243 k-points, spin-polarised): from 44 s to 93 s (both of those: 1 step) on 16 vCPUs (Intel Xeon), summing to 7.6 min."]}}